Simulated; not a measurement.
{"formula": "Hf8RuTe6", "space_group": "Pmmn", "property": "relaxed structure and formation energy", "method": {"name": "r²SCAN", "program": "dft", "known_error": "On compounds other than oxides and halides in our tests, it missed measured formation enthalpies by 0.06 eV per atom and volumes by 1.6% on average. Its competing phases and elements may have used any of our builds. Put on one zero, their energies agreed within 0.13 meV per atom in nine of ten, but about one magnetic run in fifty ended in another state."}, "notes": ["A learned potential took the relaxation's first steps, and DFT finished it. No distortion of lower symmetry was looked for, except any that an order of spins or orbitals brings, so the crystal may be unstable against one.", "The values with spin–orbit coupling rest on a further run, with no atom moved. All the others leave it out.", "The hull is built from a list of measured and predicted phases of these elements, in the same method. Most of those were relaxed by a learned potential and then loosely by DFT, which in a few left the potential's cell as it was.", "In our tests the cohesive energies of 22 transition metals missed by 0.4 eV per atom on average, and a compound carries its elements' errors in proportion.", "The states at the Fermi level are averaged over about 0.1 eV.", "A label such as Hf1 counts that element's sites, in the structure's order.", "The formation energy is relative to hcp Hf, hcp Ru and trigonal Te.", "Our list of phases has no other structure of this formula, so none was compared."], "structure": {"origin_choice": 2, "cell": {"a": 3.768, "b": 26.16, "c": 7.703}, "sites": [["Hf", "2a", 0.25, 0.25, 0.06], ["Hf", "2b", 0.25, 0.75, 0.5696], ["Hf", "4e", 0.25, 0.1507, 0.4465], ["Hf", "4e", 0.25, 0.5518, 0.4389], ["Hf", "4e", 0.25, 0.6815, 0.2332], ["Ru", "2a", 0.25, 0.25, 0.7118], ["Te", "4e", 0.25, 0.0478, 0.2846], ["Te", "4e", 0.25, 0.0932, 0.8003], ["Te", "4e", 0.25, 0.6682, 0.8435]], "relaxed_in": "r²SCAN", "before_relaxation": {"source": "a calculated one from the Materials Cloud three-dimensional crystals database, as copied in the data set Massive Atomic Diversity", "space_group": "Pmmn", "origin_choice": 2, "cell": {"a": 3.696, "b": 25.896, "c": 7.586}, "sites": [["Hf", "2a", 0.25, 0.25, 0.0592], ["Hf", "2b", 0.25, 0.75, 0.5729], ["Hf", "4e", 0.25, 0.1498, 0.4473], ["Hf", "4e", 0.25, 0.5513, 0.4406], ["Hf", "4e", 0.25, 0.6804, 0.2305], ["Ru", "2a", 0.25, 0.25, 0.7053], ["Te", "4e", 0.25, 0.0479, 0.2763], ["Te", "4e", 0.25, 0.0921, 0.8069], ["Te", "4e", 0.25, 0.6664, 0.8436]]}}, "values": {"formation_energy_eV_per_atom": -0.747, "energy_above_hull_meV_per_atom": 32, "cohesive_energy_eV_per_atom": 5.47, "band_gap_eV": 0.0, "states_at_fermi_level_per_eV_per_atom": 0.45, "unenhanced_sommerfeld_coefficient_mJ_per_K2_per_mol_of_atoms": 1.06, "density_g_per_cm3": 10.04, "volume_Å3_per_atom": 25.31, "magnetic_order": "none", "formation_energy_with_spin_orbit_eV_per_atom": -0.744, "band_gap_with_spin_orbit_eV": 0.0, "states_at_fermi_level_with_spin_orbit_per_eV_per_atom": 0.46, "dimensions_of_bonding": 3, "is_polar": false, "nearest_neighbours_Å": {"Hf–Ru": 2.63, "Hf–Te": 2.85}, "neighbours": {"Hf1": "1 Ru at 2.68 Å, 4 Te at 2.95 Å and 8 Hf (2 at 3.42, 4 at 3.44 and 2 at 3.77 Å)", "Hf2": "2 Ru at 2.87 Å, 2 Te at 3.01 Å and 10 Hf at 3.15 to 3.77 Å", "Hf3": "4 Te (2 at 2.96, 1 at 2.97 and 1 at 3.11 Å), 8 Hf (4 at 3.21, 2 at 3.32 and 2 at 3.77 Å) and 1 Ru at 3.31 Å", "Hf4": "5 Te (4 at 2.85 and 1 at 2.86 Å) and 7 Hf at 3.32 to 3.77 Å", "Hf5": "2 Ru at 2.63 Å (91° apart), 3 Te (2 at 2.99 and 1 at 3.02 Å) and 9 Hf at 3.15 to 3.77 Å", "Ru": "9 Hf (7 at 2.63 to 2.87 and 2 at 3.31 Å)", "Te1": "4 Hf (2 at 2.85, 1 at 2.86 and 1 at 2.97 Å)", "Te2": "5 Hf (2 at 2.85, 2 at 2.99 and 1 at 3.11 Å)", "Te3": "6 Hf at 2.95 to 3.02 Å"}, "shortest_distances_of_other_pairs_Å": {"Ru–Ru": 3.77}, "lowest_mixture_of_other_formulas": [{"formula": "Hf3Te2", "space_group": "I4/mmm", "share_of_atoms": 0.667, "formation_energy_eV_per_atom": -0.698, "structure_is_from": "the Materials Project"}, {"formula": "HfTe2", "space_group": "P-3m1", "share_of_atoms": 0.2, "formation_energy_eV_per_atom": -0.994, "structure_is_from": "the Materials Project"}, {"formula": "HfRu", "space_group": "Pm-3m", "share_of_atoms": 0.133, "formation_energy_eV_per_atom": -0.864, "structure_is_from": "the Materials Project"}], "energy_above_that_mixture_meV_per_atom": 32}, "notes_on_the_results": {"notes": ["Through its 2 to 5 Te, each Hf shares edges with 1 to 7 Hf, and corners with 3 to 11 Hf (Hf–Te–Hf 63 to 140°). That count leaves out Ru.", "No lower state came from starting with parallel or opposed spins."]}, "run_times": {"relaxation_and_ground_state": ["The learned potential PET-MAD, first guess at the structure, which DFT may not use (30 atoms): 17 s on 4 vCPUs (AMD EPYC).", "r²SCAN single point, 14 runs: from 16 s (30 atoms, 48 k-points, light settings) to 3.0 min (60 atoms, 24 k-points, spin-polarised, light settings) on 16 vCPUs (AMD EPYC), summing to 12 min.", "r²SCAN relaxation (30 atoms, 56 k-points, 7 steps): 84 s on 16 vCPUs (AMD EPYC).", "r²SCAN single point with band energies (30 atoms, 64 k-points, bands at 82 k-points): 1.8 min on 16 vCPUs (AMD EPYC).", "r²SCAN single point with density of states (30 atoms, 30 k-points, 240-point k-mesh for the density of states): 43 s on 16 vCPUs (AMD EPYC).", "r²SCAN+SOC single point with density of states (30 atoms, 30 k-points, 240-point k-mesh for the density of states): 3.4 min on 16 vCPUs (AMD EPYC).", "Together these used 5.1 vCPU-hours."]}}